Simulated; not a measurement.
{"formula": "K3Nb2Se11", "space_group": "P2_1/c", "property": "Bader charges", "method": {"name": "r²SCAN+rVV10, with Bader's analysis of the density", "program": "our DFT code", "known_error": "In our tests on over 100 crystals, our DFT code's and VASP's mean charges of an element differed by 0.01 e in the median, and by about 0.3 e at most, in perchlorates, where our DFT code's match a calculation with all the electrons."}, "notes": ["Sites are numbered by element in the order of the structure's list, and are given only where an element's atoms differ by 0.05 e or more.", "A Bader charge is not an oxidation state: in a salt it's usually smaller, and in an alloy it also counts how the atoms share the space.", "Our own script averages the atoms' charges, and gives any maximum of the density on a bond between two like atoms of a non-metal or metalloid to those atoms.", "The remaining notes are on the crystal's structure and ground state.", "The gap in r²SCAN+rVV10 is typically 20 to 30% too narrow, by our tests."], "structure": {"cell": {"a": 7.885, "b": 8.969, "c": 25.764, "beta": 98.37}, "sites": [["K", "4e", 0.2022, 0.2429, 0.4835], ["K", "4e", 0.2416, 0.1988, 0.6841], ["K", "4e", 0.2533, 0.7431, 0.6734], ["Nb", "4e", 0.21, 0.6723, 0.9218], ["Nb", "4e", 0.3322, 0.538, 0.3315], ["Se", "4e", 0.0309, 0.0102, 0.5845], ["Se", "4e", 0.0285, 0.5202, 0.275], ["Se", "4e", 0.0543, 0.5745, 0.3982], ["Se", "4e", 0.1566, 0.2061, 0.8094], ["Se", "4e", 0.1683, 0.6193, 0.4873], ["Se", "4e", 0.2339, 0.6741, 0.8202], ["Se", "4e", 0.3915, 0.5835, 0.0099], ["Se", "4e", 0.4272, 0.5202, 0.8757], ["Se", "4e", 0.4745, 0.1569, 0.0902], ["Se", "4e", 0.4916, 0.106, 0.9099], ["Se", "4e", 0.507, 0.5362, 0.264]], "relaxed_in": "r²SCAN+rVV10", "starting_structure": "a calculated one from the Materials Project"}, "values": {"mean_charges_e": {"K": 0.83, "Nb": 1.71, "Se": -0.54}, "charges_of_unlike_sites_e": {"Se1": -0.89, "Se2": -0.47, "Se3": -0.48, "Se4": -0.46, "Se5": -0.46, "Se6": -0.45, "Se7": -0.47, "Se8": -0.39, "Se9": -0.46, "Se10": -0.48, "Se11": -0.9}, "mean_basin_volumes_Å3": {"K": 21.9, "Nb": 13.3, "Se": 32.6}}, "ground_state": {"method": "r²SCAN+rVV10", "program": "our DFT code", "energy_above_hull_meV_per_atom": 0, "magnetic_order": "none"}, "run_times": {"this_property": ["Our DFT code, r²SCAN+rVV10 single point with Bader charges (64 atoms, 24 k-points): 4.5 min on 16 vCPUs (Intel Xeon)."]}}